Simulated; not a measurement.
{"property": "binding energies and charge levels of a defect pair", "host": "zinc-blende GaAs", "formula": "GaAs", "space_group": "F-43m", "defect": "As on a site of Ga next to B on a site of Ga", "symbol": "As_Ga–B_Ga", "method": "The defects' values and the gaps are calculated by DFT, and not measured. The main ones are the hybrid HSE06's, with r²SCAN's beside them where those were obtained. The program is the DFT code, a plane-wave PAW code, at 420 eV, with one mean-value k-point in each supercell. In every functional the cell is held at r²SCAN's lattice, and the host's sites and the distances between them are r²SCAN's. At each charge r²SCAN relaxed many starts in the small cell (sites, bonds made or broken, spins and random moves), and the best of those in the main cell. HSE06 then relaxed the best few at the charges that might be stable, with further starts where a carrier might settle on one atom. In the main cell the lowest states' energies add r²SCAN's change from that k-point to a 2×2×2 mesh. Charged cells have Kumagai and Oba's correction (Phys. Rev. B 89, 195205), by our own code, with the static permittivity. Band edges are the perfect crystal's in the same functional, a hybrid's from a coarse mesh plus r²SCAN's change to a fine one, and they aren't shifted to the measured gap. As a check of the size, r²SCAN's lowest structures were relaxed again in the large cell. There is no spin–orbit coupling, dispersion term or vibrational energy. Each run's spin is collinear and fixed. Open shells with no net spin were tried only on dangling bonds in a covalent crystal, or where some moments had turned over by themselves. Holes on separate anions were mostly tried only with parallel spins, so their net spin is undecided.", "known_error": "Against 60 measured levels of pairs, most of them in Si and none a deep one in an oxide, this method's HSE06 missed by 0.09 eV on average and by at most 0.42, so close levels or spins may be in the wrong order, and 14 of the 60 came out metastable or at or beyond a band's edge. Against 18 measured binding energies HSE06 missed by 0.21 eV on average and by at most 0.74, nearly always binding too strongly. Other functionals' values weren't checked against measurements. Levels in wide-gap oxides and nitrides are probably less sure, since they move with the share of exact exchange. The large cell moved about 95% of r²SCAN's levels and bindings by 0.09 eV or less, though it tends to move a layered host's further. Searching 61 defects again, with three times the random moves, found a lower state in HSE06 for 5 of them, by 0.2 to 0.5 eV, and at 7 of 183 stable charges.", "definitions": "The two parts are nearest neighbours of their kinds of site, and an interstitial lies beside its partner or on an atom beside it. A binding energy is the separate parts' energy less the pair's, so it's positive where they attract. At a fixed charge the parts share it in the cheapest way that their counted states allow, which may leave a hole (h⁺) or an electron (e⁻) to the crystal. At a given Fermi level each has its own stable charge, and electrons come and go at that level. A neutral defect is the lowest of its neutral state and its charged ones with their carriers given to the crystal, at the band's edge or self-trapped. Each charge has the lowest sites, shape and spin that were found for it, so a level may join states on unlike sites. Levels are thermodynamic. Stable charges, structures and unlabelled values are HSE06's. A level at or just beyond an edge is of a localised state, and may lie inside the real gap, above all where HSE06's is too narrow. Another functional's values are for the same charges, from its own valence band, and may lie outside its own gap. They're left out where no such state was obtained in it, or its lowest isn't counted. A state isn't counted if a carrier has over 30% of its weight spread on the far half of the atoms, so shallow, hydrogen-like levels are missing, and such a donor or acceptor shows as charged across the gap. Nor is one in which the host breaks down at an extreme charge, by joining its anions with more holes than the parts bring or by further atoms leaving their sites, though most that have a milder charge's shape do count, as do most pairs with v_O at +2. Such states weren't searched in full. A state's energy is its cell's less the perfect cell's, with its electrons exchanged at the valence band's top and no reservoir for its atoms. Its nearest atoms are in Å from its middle. An atom's moment is the spin in its share of the cell, which can be a neighbour's dangling bond's. A small v is a vacancy.", "notes_with_values_in_HSE06_unless_they_name_another_method": [], "band_gap_eV": {"HSE06": 1.35, "r2SCAN": 0.96}, "binding_energies": {"at_fixed_charge": [{"reaction": "As_Ga(+2) + B_Ga(0) → As_Ga–B_Ga(+2)", "binding_eV": {"HSE06": 0.0, "r2SCAN": 0.01, "r2SCAN_in_the_large_cell": 0.01}}, {"reaction": "As_Ga(+1) + B_Ga(0) → As_Ga–B_Ga(+1)", "binding_eV": {"HSE06": 0.1, "r2SCAN": 0.1, "r2SCAN_in_the_large_cell": 0.09}}, {"reaction": "As_Ga(0) + B_Ga(0) → As_Ga–B_Ga(0)", "binding_eV": {"HSE06": 0.19, "r2SCAN": 0.16, "r2SCAN_in_the_large_cell": 0.15}}], "by_fermi_level_in_HSE06": [{"fermi_level": "the valence band's top", "reaction": "As_Ga(+2) + B_Ga(0) → As_Ga–B_Ga(+2)", "binding_eV": {"HSE06": 0.0}}, {"fermi_level": "mid-gap", "reaction": "As_Ga(+1) + B_Ga(0) → As_Ga–B_Ga(+1)", "binding_eV": {"HSE06": 0.1}}, {"fermi_level": "the conduction band's bottom", "reaction": "As_Ga(0) + B_Ga(0) → As_Ga–B_Ga(0)", "binding_eV": {"HSE06": 0.19}}], "between_neutral_defects_in_HSE06": {"binding_eV": {"HSE06": 0.19}, "with_their_carriers_in_the_crystal": []}, "further_apart_in_r2SCAN": {"charge": 2, "about": "Some pairings beyond nearest neighbours, on the nearest pair's kinds of site, each relaxed once at its spin, with no search. A negative energy means that it's bound more strongly.", "pairings": [{"sites_apart_Å": 5.67, "energy_above_the_nearest_pair_eV": {"r2SCAN": -0.02}}]}}, "stable_charges_in_HSE06": [2, 1, 0], "charge_transition_levels": [{"transition": "(+2/+1)", "above_valence_band_eV": {"HSE06": 0.39, "r2SCAN": 0.12, "r2SCAN_in_the_large_cell": 0.14}, "below_conduction_band_in_HSE06_eV": 0.96}, {"transition": "(+1/0)", "above_valence_band_eV": {"HSE06": 0.77, "r2SCAN": 0.53, "r2SCAN_in_the_large_cell": 0.55}, "below_conduction_band_in_HSE06_eV": 0.58}], "parts_alone": {"As_Ga": {"stable_charges_in_HSE06": [2, 1, 0], "charge_transition_levels": [{"transition": "(+2/+1)", "above_valence_band_eV": {"HSE06": 0.49, "r2SCAN": 0.2, "r2SCAN_in_the_large_cell": 0.22}, "below_conduction_band_in_HSE06_eV": 0.86}, {"transition": "(+1/0)", "above_valence_band_eV": {"HSE06": 0.85, "r2SCAN": 0.6, "r2SCAN_in_the_large_cell": 0.61}, "below_conduction_band_in_HSE06_eV": 0.49}]}, "B_Ga": {"stable_charges_in_HSE06": [0], "charge_transition_levels": []}}, "states": [{"method": "HSE06, with r²SCAN's change to the finer mesh in its energy", "charge": 2, "stable_for_fermi_levels_eV": [0.0, 0.39], "net_spin_μB": 0, "structure": "One As lies on a 4-fold site of Ga, with 4 As at 2.46 to 2.54 Å. One B lies on a 4-fold site of Ga, with 4 As at 2.14 to 2.19 Å. Those two atoms are 3.93 Å apart.", "energy_eV": {"HSE06": 2556.543}, "of_which_Kumagai_Oba_correction_eV": 0.311, "nearest_atoms": ["As -1.39 1.39 -0.02", "B 1.39 -1.39 0.02", "As 0.15 -2.65 1.23", "As 2.65 -0.14 1.23", "As 2.61 -2.61 -1.28", "As 0.16 -0.16 -1.31", "As -0.02 2.86 1.40", "As -2.86 0.02 1.40", "As -2.84 2.84 -1.45"]}, {"method": "HSE06, with r²SCAN's change to the finer mesh in its energy", "charge": 1, "stable_for_fermi_levels_eV": [0.39, 0.77], "net_spin_μB": 1, "structure": "One As lies on a 4-fold site of Ga, with 4 As at 2.49 to 2.65 Å. One B lies on a 4-fold site of Ga, with 4 As at 2.13 to 2.15 Å. Those two atoms are 4.02 Å apart. Its largest moments, in μB, are 0.27 on As and 0.21 on As.", "energy_eV": {"HSE06": 2556.934}, "of_which_Kumagai_Oba_correction_eV": 0.072, "nearest_atoms": ["As -1.42 -0.03 1.42", "B 1.42 0.03 -1.42", "As 0.22 -1.28 -0.23", "As 2.64 -1.24 -2.65", "As 2.63 1.26 -0.15", "As 0.14 1.26 -2.64", "As -2.89 1.45 0.06", "As -0.06 1.47 2.89", "As -2.96 -1.41 2.95"]}, {"method": "HSE06, with r²SCAN's change to the finer mesh in its energy", "charge": 0, "stable_for_fermi_levels_eV": [0.77, 1.35], "net_spin_μB": 0, "structure": "One As lies on a 4-fold site of Ga, with 4 As at 2.51 to 2.67 Å. One B lies on a 4-fold site of Ga, with 4 As at 2.09 to 2.16 Å. Those two atoms are 4.15 Å apart.", "energy_eV": {"HSE06": 2557.701}, "of_which_Kumagai_Oba_correction_eV": 0, "nearest_atoms": ["As -1.46 -0.06 1.47", "B 1.46 0.06 -1.47", "As 0.23 -1.15 -0.28", "As 2.67 -1.18 -2.69", "As 2.62 1.31 -0.16", "As 0.14 1.31 -2.64", "As -2.89 1.48 0.10", "As -0.10 1.52 2.89", "As -3.10 -1.34 3.05"], "next_state_found": {"method": "HSE06", "higher_by_eV": {"HSE06": 0.47}, "net_spin_μB": 0, "structure": "One As lies between the sites, with 3 As at 2.44 to 2.45 Å, 2 Ga at 2.98 to 2.99 Å and 1 B at 3.11 Å. One B lies on a 4-fold site of Ga, with 4 As at 2.13 to 2.18 Å. A 4-fold site of Ga is empty, 1.39 Å from the As and 4.10 Å from the B. Those two atoms are 3.11 Å apart."}}, {"method": "HSE06, with r²SCAN's change to the finer mesh in its energy", "charge": -1, "stable_for_fermi_levels_eV": null, "net_spin_μB": 1, "structure": "One As lies 0.64 Å from a 4-fold site of Ga, with 4 As at 2.48 to 2.87 Å. One B lies on a 4-fold site of Ga, with 4 As at 2.09 to 2.17 Å. Those two atoms are 4.18 Å apart. Its largest moments, in μB, are 0.45 on As and 0.15 on As.", "energy_eV": {"HSE06": 2559.446}, "of_which_Kumagai_Oba_correction_eV": 0.1}, {"method": "HSE06, with r²SCAN's change to the finer mesh in its energy", "charge": -2, "stable_for_fermi_levels_eV": null, "net_spin_μB": 0, "structure": "One As lies between the sites, with 1 B at 2.10 Å, 2 Ga at 2.46 Å and 2 As at 2.85 to 2.92 Å. One B lies between the sites, with 4 As at 2.10 to 2.14 Å. One As lies 0.91 Å from a 4-fold site of Ga, with 1 B at 2.13 Å and 4 As at 2.53 to 3.15 Å. A 4-fold site of Ga is empty, 1.87 Å from the As, 1.11 Å from the B and 3.13 Å from the As. A 4-fold site of As is empty, 1.08 Å from the As, 2.15 Å from the B and 1.98 Å from the As. The two empty sites are 2.45 Å apart.", "energy_eV": {"HSE06": 2560.909}, "of_which_Kumagai_Oba_correction_eV": 0.374}], "search": {"charges_tried": [-2, -1, 0, 1, 2, 3, 4], "r2SCAN_relaxations_in_the_small_cell": 361, "r2SCAN_relaxations_in_the_main_cell": 24, "HSE06_relaxations": 11}, "host_crystal": {"lattice": "relaxed in r²SCAN", "primitive_cell_Å": ["2.8335 -2.8335 0.0000", "-2.8335 0.0000 -2.8333", "2.8335 2.8335 0.0000"], "atoms_Å": ["Ga 0.0000 0.0000 0.0000", "As 1.4167 -1.4167 -1.4167"], "static_permittivity_in_r2SCAN_xx_yy_zz": [13.6, 13.6, 13.6], "supercells": {"small": {"atoms": 64, "nearest_image_Å": 11.3}, "main": {"atoms": 216, "nearest_image_Å": 17.0, "matrix": [[3, 6, 3], [3, 0, 3], [3, 0, -3]], "k_point": [0.23, -0.23, -0.25]}, "large": {"atoms": 440, "nearest_image_Å": 23.7}}}, "run_times": ["search of many r²SCAN relaxations, four at a time, in the small cell, 10 runs (64 atoms): 755 to 2,748 s each on 16 vCPUs (AMD EPYC).", "r²SCAN relaxation, in the main cell: 72 s on 32 vCPUs (AMD EPYC).", "r²SCAN relaxation, in the main cell, 25 runs: 7 to 15 s each on one H100.", "HSE06 band edges, in the primitive cell (2 atoms): 15 s on 32 vCPUs (AMD EPYC).", "r²SCAN band edges, in the primitive cell, 2 runs (2 atoms): 6 to 25 s each on 32 vCPUs (AMD EPYC).", "HSE06 relaxation, in the main cell, 12 runs: 16 to 65 s each on one H100.", "r²SCAN single point, in the main cell on 2×2×2 k-points: 273 s on 32 vCPUs (AMD EPYC).", "r²SCAN single point, in the main cell on 2×2×2 k-points, 17 runs: 11 to 22 s each on one H100.", "r²SCAN single point, in the main cell, 8 runs: 5 to 9 s each on one H100.", "r²SCAN relaxation, in the large cell, 4 runs: 14 to 32 s each on one H100."]}